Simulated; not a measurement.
{"formula": "RbPbLaBr6", "space_group": "P-31c", "property": "refractive index and optical absorption", "method": {"name": "r²SCAN+rVV10 by independent particles, moved to HSE06's gap, without excitons, local fields, phonons or spin–orbit coupling", "program": "dft", "known_error": "In our tests on 54 crystals with direct gaps over 1.2 eV, it missed the refractive index measured below the gap by 3% on average, while Abbe numbers were about a quarter too high, and absorption near the edge was often only half the measured."}, "notes": ["If p, d or f levels of Pb form a band edge, spin–orbit coupling mixes them, which can brighten a weak or forbidden transition, though not one that parity forbids. r²SCAN+rVV10 misplaces the f levels of La, so the transitions from or to them are unreliable.", "The onsets share the error of HSE06's gap. In our tests on ten halides of Tl or Pb, HSE06 without spin–orbit coupling missed the measured gap by 0.3 eV on average, either way.", "In our tests on five halides of Tl or Pb, HSE06's gap with the coupling was 0.4 to 1.0 eV narrower than the measured one.", "Coordinates of k are in the reciprocal axes of the conventional cell.", "The remaining notes are on the crystal's structure and ground state.", "Without spin–orbit coupling, the gap in r²SCAN+rVV10 of a halide of Tl or Pb is typically about 10% too narrow.", "With spin–orbit coupling a gap in r²SCAN+rVV10 is usually too narrow, so it needn't be nearer the real one than the gap without."], "caution": "Some of these results are doubtful; see the notes after them.", "values": {"refractive_index_at_long_wavelengths": 1.81, "electronic_permittivity": 3.29, "refractive_index_at_589_nm": 1.86, "refractive_index_at_589_nm_by_polarisation": {"across c": 1.87, "along c": 1.83}, "birefringence_at_long_wavelengths": 0.035, "birefringence_at_589_nm": 0.04, "abbe_number": 26, "onset_of_direct_absorption_at_1_per_μm_eV": 5.12, "onset_above_band_gap_eV": 0.02, "onset_of_direct_absorption_at_10_per_μm_eV": 5.65, "direct_absorption_at_589_nm_per_μm": 0, "efficiency_of_an_ideal_solar_cell_0.5_μm_thick_by_direct_absorption_percent": 0.0}, "structure": {"cell": {"a": 7.771, "c": 13.862}, "sites": [["Rb", "2b", 0, 0, 0], ["Pb", "2c", "1/3", "2/3", 0.25], ["La", "2d", "2/3", "1/3", 0.25], ["Br", "12i", 0.0072, 0.3747, 0.628]], "relaxed_in": "r²SCAN+rVV10", "starting_structure": "a calculated one from the Alexandria database"}, "ground_state": {"method": "r²SCAN+rVV10", "program": "dft", "energy_above_hull_meV_per_atom": 74, "magnetic_order": "none"}, "notes_on_the_results": {"notes": ["Every transition is moved up by 1.02 eV, which makes the least direct gap 5.12 eV, as in HSE06. That is also its band gap, to within 0.02 eV.", "The transition across r²SCAN+rVV10's least direct gap, at a point near k = (0.27, 0.2, 0), is weak: its Kane energy 2|p|²/m is 0.04 eV, as a mean over polarisations (0.05 across c and 0.01 along c). That is summed over the 2 transitions within about 0.03 eV of the lowest. The first transition at that point whose mean Kane energy is 1 eV or more lies 0.60 eV higher.", "Up to 12 eV, the mean ε₂, smoothed by 0.1 eV, has peaks of 0.48 at 5.2 eV, 6.3 at 5.9 eV, 7.4 at 6.9 eV and 4.5 at 8.7 eV.", "Spin–orbit coupling, which is left out, narrows the least direct gap by 0.89 eV, and may move the onsets by as much."]}, "run_times": {"this_property": ["HSE06 single point with band energies (18 atoms, 12 k-points, bands at 4 k-points): 28 s on 16 vCPUs (AMD EPYC).", "r²SCAN+rVV10 single point with independent-particle optics (18 atoms, 32 k-points, 221 bands, k·p interpolation between the k-points): 72 s on 4 vCPUs (Intel Xeon).", "r²SCAN+rVV10 single point with independent-particle optics (18 atoms, 32 k-points, 1 k-point for the optics, 79 empty bands): 81 s on 4 vCPUs (Intel Xeon).", "Together these used 18 vCPU-minutes."]}}